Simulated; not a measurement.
{"formula": "Tl2Hg3Te4", "space_group": "C2/c", "property": "relaxed structure and ground state", "method": {"name": "RPBE", "program": "dft", "in_general": "The crystal is relaxed with density functional theory in a plane-wave PAW code, using RPBE, a GGA functional, with spin. DFT starts from a learned potential's guess (PET-MAD or PET-OMat) where that lies near the starting structure, and from the starting structure too where the guess goes far. A few collinear magnetic orders are tried wherever a moment survives, and the relaxation keeps the starting symmetry unless such an order lowers it. All this is at 0 K, for perfectly ordered crystals, without zero-point energy, spin–orbit coupling, a Hubbard U or long-range dispersion forces.", "caveats": ["Spin–orbit coupling, which is left out, may narrow this gap. In our tests on 202 insulators with thallium, pooled over methods from PBE and r²SCAN to hybrids and G₀W₀, it took 0.15 eV off the gap in the median, and up to 1.0."]}, "values": {"volume_Å3_per_atom": 53.28, "density_g_per_cm3": 5.27, "formation_energy_eV_per_atom": -0.174, "band_gap_eV": 1.59, "least_direct_gap_eV": 1.59, "magnetic_order": "none"}, "structure": {"cell": {"a": 14.606, "b": 7.366, "c": 19.336, "beta": 112.79}, "sites": [["Tl", "8f", 0.2159, -0.026, 0.1075], ["Hg", "4e", 0, 0.0024, 0.25], ["Hg", "8f", 0.0391, 0.5119, 0.6683], ["Te", "8f", 0.0861, 0.211, 0.3894], ["Te", "8f", 0.16, 0.2387, 0.7407]], "relaxed_in": "RPBE", "starting_structure": "a measured one from the Crystallography Open Database", "before_relaxation": {"space_group": "C2/c", "cell": {"a": 12.648, "b": 7.357, "c": 13.701, "beta": 117.48}, "sites": [["Tl", "8f", 0.1516, 0.0912, 0.0383], ["Hg", "4e", 0, 0.1381, 0.25], ["Hg", "8f", 0.0692, 0.3858, 0.6519], ["Te", "8f", 0.1053, 0.3702, 0.4337], ["Te", "8f", 0.185, 0.0987, 0.7702]]}}, "measured": ["The calculation began from the structure of COD 4000819 (Johnsen et al., Chemistry of Materials, 2011, doi:10.1021/cm2019857)."], "notes_on_the_results": {"notes": ["Relaxed Tl₂Hg₃Te₄: space group C2/c, 18 atoms in the primitive cell, 53.28 Å³ per atom, 5.27 g/cm³", "Neighbours: Tl has 3 Te (1 at 3.37, 1 at 3.46 and 1 at 3.50 Å) [distorted TlTe₃ trigonal pyramid; 1 more Te at 4.13 Å]. Hg1 has 4 Te (2 at 2.93 and 2 at 2.99 Å) [HgTe₄ tetrahedron, angles 107 to 117°]. Hg2 has 2 Te at 2.68 and 2.69 Å (173° apart). Te1 has 2 Hg at 2.68 and 2.93 Å (92° apart) and 1 Tl at 3.46 Å. Te2 has 2 Hg at 2.69 and 2.99 Å (96° apart) and 2 Tl at 3.37 and 3.50 Å. The shortest Hg–Hg distance is 3.75 Å.", "The strongest bonds, judged by their lengths, form layers, and the shortest contact between those is Tl–Te at 4.13 Å.", "DFT ends in this structure both from the starting structure and from a learned potential's guess.", "Formation energy: −0.174 eV per atom, from hcp Tl (space group P6_3/mmc), fcc Hg (space group Fm-3m, not its usual form) and trigonal Te (space group P3_121).", "Magnetism: no moments survive from a start with parallel spins.", "Band gap (RPBE): 1.59 eV, direct, at the zone-boundary point k = (0.5, 0.5, 0). The valence bands are as high at the zone-boundary point k = (0.5, 0.5, −0.5), to within 0.01 eV. Spin–orbit coupling, which is left out, may narrow this gap. In our tests on 202 insulators with thallium, pooled over methods from PBE and r²SCAN to hybrids and G₀W₀, it took 0.15 eV off the gap in the median, and up to 1.0. Here k is in the reciprocal axes of the conventional cell."]}, "run_times": {"this_calculation": ["RPBE single point, 2 runs (18 atoms, 15 k-points, spin-polarised): 15 to 17 s each on 4 vCPUs (AMD EPYC).", "RPBE relaxation, 4 runs (18 atoms): from 9 s (15 k-points, 2 steps) to 70 s (32 k-points, 16 steps) on 16 vCPUs, summing to 1.9 min.", "RPBE relaxation (18 atoms, 15 k-points, 15 steps): 59 s on 4 vCPUs (AMD EPYC).", "RPBE single point with band energies, 2 runs (18 atoms, 15 k-points): 17 s (bands at 42 k-points) and 17 s (bands at 38 k-points) on 16 vCPUs (Intel Xeon).", "Together these used 45 vCPU-minutes."]}}